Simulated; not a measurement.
{"formula": "Eu3Pt2", "space_group": "R-3", "property": "Bader charges", "method": {"name": "r²SCAN, with Bader's analysis of the density", "program": "our DFT code", "known_error": "In our tests on over 100 crystals, our DFT code's and VASP's mean charges of an element differed by 0.01 e in the median, and by about 0.3 e at most, in perchlorates, where our DFT code's match a calculation with all the electrons."}, "notes": ["Sites are numbered by element in the order of the structure's list, and are given only where an element's atoms differ by 0.05 e or more.", "A Bader charge is not an oxidation state: in a salt it's usually smaller, and in an alloy it also counts how the atoms share the space.", "Our own script averages the atoms' charges, and gives any maximum of the density on a bond between two like atoms of a non-metal or metalloid to those atoms.", "Electrons between the atoms, as in an electride, count as an atom's unless the density has a maximum there.", "The values leave out spin–orbit coupling.", "The remaining notes are on the crystal's structure and ground state.", "r²SCAN puts Eu's filled 4f levels too high, which narrows the gap of a compound of divalent Eu or closes it, and its volume can be 5% too small.", "r²SCAN can choose the wrong magnetic order in a metal."], "caution": "The crystal's structure or ground state is in some doubt; see the notes after the results.", "values": {"mean_charges_e": {"Eu": 1.16, "Pt": -1.74}, "charges_of_unlike_sites_e": {"Eu1": 1.2, "Eu2": 1.2, "Eu3": 1.14}, "mean_basin_volumes_Å3": {"Eu": 22.8, "Pt": 33.1}}, "structure": {"cell": {"a": 8.964, "c": 17.4}, "sites": [["Eu", "3a", 0, 0, 0], ["Eu", "6c", 0, 0, 0.1986], ["Eu", "18f", 0.0078, 0.2608, 0.5933], ["Pt", "18f", 0.0199, 0.6141, 0.569]], "relaxed_in": "r²SCAN", "starting_structure": "a calculated one from the Materials Project"}, "ground_state": {"method": "r²SCAN", "program": "our DFT code", "energy_above_hull_meV_per_atom": 0, "magnetic_order": "ferromagnetic"}, "notes_on_the_results": {"notes": ["The remaining notes are on the crystal's structure and ground state.", "Spin–orbit coupling takes the ground state's density of states at the Fermi level from 0.69 to 1.60 per eV per atom. So large a change may come from a sharp peak, and is then unreliable."]}, "run_times": {"this_property": ["Our DFT code, r²SCAN single point with Bader charges (15 atoms, 324 k-points, spin-polarised): 2.6 min on 16 vCPUs (AMD EPYC)."]}}